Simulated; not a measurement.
{"series": "A molecule breaks one of its bonds on a bare surface (the surface: bare Co(0001))", "what_changes": "the etchant", "about": "These values are gathered from the members' own records, and the series may have further members that aren't given here. A pair of members is compared in the methods that have both. The methods disagree on it if two put it in opposite orders, each by more than any stated margin, and it's otherwise too close to tell if one is within that margin. Signs are counted likewise. A percentage is null where the mean size is within the margin. Agreement between methods doesn't show that they're right.", "quantities": [{"quantity": "the barrier from the lowest earlier minimum on the surface to the saddle, in eV", "methods_and_checks": ["Plane-wave PAW DFT on slabs in the DFT code, with no zero-point terms. A learned potential proposed the structures, r²SCAN+rVV10 converged them, and any other method is a single point on those. This sort of step hasn't been checked against measurements. Where 17 saddles from the same search were set against experiments, mostly for small molecules on silicon and metals, r²SCAN+rVV10's energy from the gas was off by 0.38 eV on average (70% of their mean size), and too low in 16. In a related check of 14 measured bonds of H, O, Cl and I atoms to metals, r²SCAN+rVV10 overbound by a mean 12% (28% in the four with a halogen), where RPBE erred by 5%. The methods' agreement is therefore also counted without them."], "members": [{"member": "CCl₄", "note": "A path with no barrier was found. "}, {"member": "CF₄", "note": "Its path leads to CF₃ (near the surface, with no covalent bond to it) + F (on 3 Co), in a form 1.83 eV above the lowest product found in r²SCAN+rVV10. The barrier to that one wasn't calculated.", "r²SCAN+rVV10": 1.53, "rev-vdW-DF2": 1.49, "RPBE": 1.66}, {"member": "CHF₃", "r²SCAN+rVV10": 1.35, "rev-vdW-DF2": 1.4, "RPBE": 1.61}, {"member": "CH₃Cl", "r²SCAN+rVV10": 0.4, "rev-vdW-DF2": 0.43, "RPBE": 0.52}, {"member": "CH₃F", "r²SCAN+rVV10": 1.0, "rev-vdW-DF2": 1.03, "RPBE": 1.12}, {"member": "ClF₃", "note": "A path with no barrier was found."}, {"member": "Cl₂", "note": "A path with no barrier was found."}, {"member": "HBr", "note": "A path with no barrier was found."}, {"member": "HCl", "note": "A path with no barrier was found."}, {"member": "HF", "r²SCAN+rVV10": 0.52, "rev-vdW-DF2": 0.47, "RPBE": 0.61}, {"member": "NF₃", "note": "Its own record lists a doubt.", "r²SCAN+rVV10": 0.03, "rev-vdW-DF2": -0.04, "RPBE": 0.02}, {"member": "SF₆", "note": "Its own record lists a doubt. Its path leads to F (on 3 Co) + SF₅ (on 2 Co), in a form 1.90 eV above the lowest product found in r²SCAN+rVV10 (one with other fragments). The barrier to that one wasn't calculated.", "r²SCAN+rVV10": 0.37, "rev-vdW-DF2": 0.15, "RPBE": 0.5}, {"member": "XeF₂", "note": "A path with no barrier was found."}], "agreement": {"margin": 0.03, "rev-vdW-DF2 against r²SCAN+rVV10": {"on_each_member's_sign": {"agree": 6, "disagree": 0, "too_close_to_tell": 1}, "on_each_pair's_order": {"agree": 20, "disagree": 0, "too_close_to_tell": 1}, "mean_difference": -0.0386, "mean_absolute_difference_as_percent_of_the_mean_size": 9.4, "mean_absolute_difference_in_changes_between_members_as_percent_of_their_mean_size": 15.4}, "RPBE against r²SCAN+rVV10": {"on_each_member's_sign": {"agree": 6, "disagree": 0, "too_close_to_tell": 1}, "on_each_pair's_order": {"agree": 20, "disagree": 0, "too_close_to_tell": 1}, "mean_difference": 0.12, "mean_absolute_difference_as_percent_of_the_mean_size": 16.5, "mean_absolute_difference_in_changes_between_members_as_percent_of_their_mean_size": 12.7}}}, {"quantity": "the largest rise on the whole way from the reactants to the products, any desorption included, in eV", "methods_and_checks": ["Plane-wave PAW DFT on slabs in the DFT code, with no zero-point terms. A learned potential proposed the structures, r²SCAN+rVV10 converged them, and any other method is a single point on those. This sort of step hasn't been checked against measurements. Where 17 saddles from the same search were set against experiments, mostly for small molecules on silicon and metals, r²SCAN+rVV10's energy from the gas was off by 0.38 eV on average (70% of their mean size), and too low in 16. In a related check of 14 measured bonds of H, O, Cl and I atoms to metals, r²SCAN+rVV10 overbound by a mean 12% (28% in the four with a halogen), where RPBE erred by 5%. The methods' agreement is therefore also counted without them."], "members": [{"member": "CCl₄", "note": "A path with no barrier was found. The rise from the adsorbed complex is unknown. "}, {"member": "CF₄", "note": "Its path leads to CF₃ (near the surface, with no covalent bond to it) + F (on 3 Co), in a form 1.83 eV above the lowest product found in r²SCAN+rVV10. The barrier to that one wasn't calculated.", "r²SCAN+rVV10": 1.53, "rev-vdW-DF2": 1.49, "RPBE": 1.82}, {"member": "CHF₃", "r²SCAN+rVV10": 1.35, "rev-vdW-DF2": 1.4, "RPBE": 1.77}, {"member": "CH₃Cl", "r²SCAN+rVV10": 0.4, "rev-vdW-DF2": 0.43, "RPBE": 0.68}, {"member": "CH₃F", "r²SCAN+rVV10": 1.0, "rev-vdW-DF2": 1.03, "RPBE": 1.33}, {"member": "ClF₃", "note": "No saddle was found. Its own record lists a doubt.", "r²SCAN+rVV10": 0.0}, {"member": "Cl₂", "note": "No saddle was found.", "r²SCAN+rVV10": 0.0}, {"member": "HBr", "note": "No saddle was found.", "r²SCAN+rVV10": 0.0}, {"member": "HCl", "note": "A path with no barrier was found. The rise from the adsorbed complex is unknown."}, {"member": "HF", "r²SCAN+rVV10": 0.52, "rev-vdW-DF2": 0.47, "RPBE": 0.7}, {"member": "NF₃", "note": "Its own record lists a doubt.", "r²SCAN+rVV10": 0.03, "rev-vdW-DF2": 0.0, "RPBE": 0.39}, {"member": "SF₆", "note": "Its own record lists a doubt. Its path leads to F (on 3 Co) + SF₅ (on 2 Co), in a form 1.90 eV above the lowest product found in r²SCAN+rVV10 (one with other fragments). The barrier to that one wasn't calculated.", "r²SCAN+rVV10": 0.37, "rev-vdW-DF2": 0.15, "RPBE": 0.68}, {"member": "XeF₂", "note": "No saddle was found.", "r²SCAN+rVV10": 0.0}], "agreement": {"margin": 0.03, "rev-vdW-DF2 against r²SCAN+rVV10": {"on_each_member's_sign": {"agree": 6, "disagree": 0, "too_close_to_tell": 1}, "on_each_pair's_order": {"agree": 20, "disagree": 0, "too_close_to_tell": 1}, "mean_difference": -0.0329, "mean_absolute_difference_as_percent_of_the_mean_size": 8.7, "mean_absolute_difference_in_changes_between_members_as_percent_of_their_mean_size": 14.7}, "RPBE against r²SCAN+rVV10": {"on_each_member's_sign": {"agree": 6, "disagree": 0, "too_close_to_tell": 1}, "on_each_pair's_order": {"agree": 18, "disagree": 0, "too_close_to_tell": 3}, "mean_difference": 0.31, "mean_absolute_difference_as_percent_of_the_mean_size": 41.7, "mean_absolute_difference_in_changes_between_members_as_percent_of_their_mean_size": 13.0}}}, {"quantity": "the saddle's energy from the gas, in eV", "methods_and_checks": ["Plane-wave PAW DFT on slabs in the DFT code, with no zero-point terms. A learned potential proposed the structures, r²SCAN+rVV10 converged them, and any other method is a single point on those. This sort of step hasn't been checked against measurements. Where 17 saddles from the same search were set against experiments, mostly for small molecules on silicon and metals, r²SCAN+rVV10's energy from the gas was off by 0.38 eV on average (70% of their mean size), and too low in 16. In a related check of 14 measured bonds of H, O, Cl and I atoms to metals, r²SCAN+rVV10 overbound by a mean 12% (28% in the four with a halogen), where RPBE erred by 5%. The methods' agreement is therefore also counted without them."], "members": [{"member": "CCl₄", "note": "A path with no barrier was found. "}, {"member": "CF₄", "note": "Its path leads to CF₃ (near the surface, with no covalent bond to it) + F (on 3 Co), in a form 1.83 eV above the lowest product found in r²SCAN+rVV10. The barrier to that one wasn't calculated.", "r²SCAN+rVV10": 1.31, "rev-vdW-DF2": 1.36, "RPBE": 1.82}, {"member": "CHF₃", "r²SCAN+rVV10": 1.11, "rev-vdW-DF2": 1.25, "RPBE": 1.77}, {"member": "CH₃Cl", "r²SCAN+rVV10": -0.15, "rev-vdW-DF2": -0.02, "RPBE": 0.68}, {"member": "CH₃F", "r²SCAN+rVV10": 0.67, "rev-vdW-DF2": 0.83, "RPBE": 1.33}, {"member": "ClF₃", "note": "A path with no barrier was found."}, {"member": "Cl₂", "note": "A path with no barrier was found."}, {"member": "HBr", "note": "A path with no barrier was found."}, {"member": "HCl", "note": "A path with no barrier was found."}, {"member": "HF", "r²SCAN+rVV10": 0.27, "rev-vdW-DF2": 0.32, "RPBE": 0.7}, {"member": "NF₃", "note": "Its own record lists a doubt.", "r²SCAN+rVV10": -0.37, "rev-vdW-DF2": -0.32, "RPBE": 0.39}, {"member": "SF₆", "note": "Its own record lists a doubt. Its path leads to F (on 3 Co) + SF₅ (on 2 Co), in a form 1.90 eV above the lowest product found in r²SCAN+rVV10 (one with other fragments). The barrier to that one wasn't calculated.", "r²SCAN+rVV10": 0.09, "rev-vdW-DF2": -0.03, "RPBE": 0.68}, {"member": "XeF₂", "note": "A path with no barrier was found."}], "agreement": {"margin": 0.03, "rev-vdW-DF2 against r²SCAN+rVV10": {"on_each_member's_sign": {"agree": 5, "disagree": 0, "too_close_to_tell": 2}, "on_each_pair's_order": {"agree": 20, "disagree": 0, "too_close_to_tell": 1}, "mean_difference": 0.0657, "mean_absolute_difference_as_percent_of_the_mean_size": 17.6, "mean_absolute_difference_in_changes_between_members_as_percent_of_their_mean_size": 13.5}, "RPBE against r²SCAN+rVV10": {"on_each_member's_sign": {"agree": 5, "disagree": 2}, "on_each_pair's_order": {"agree": 18, "disagree": 0, "too_close_to_tell": 3}, "mean_difference": 0.634, "mean_absolute_difference_as_percent_of_the_mean_size": 111.8, "mean_absolute_difference_in_changes_between_members_as_percent_of_their_mean_size": 21.7}}}, {"quantity": "the adsorption energy, in eV", "methods_and_checks": ["Plane-wave PAW DFT on slabs in the DFT code, with no zero-point terms. A learned potential proposed the structures, r²SCAN+rVV10 converged them, and any other method is a single point on those. This sort of step hasn't been checked against measurements. Where 17 saddles from the same search were set against experiments, mostly for small molecules on silicon and metals, r²SCAN+rVV10's energy from the gas was off by 0.38 eV on average (70% of their mean size), and too low in 16. In a related check of 14 measured bonds of H, O, Cl and I atoms to metals, r²SCAN+rVV10 overbound by a mean 12% (28% in the four with a halogen), where RPBE erred by 5%. The methods' agreement is therefore also counted without them."], "members": [{"member": "CCl₄", "note": "Its own record lists a doubt. ", "r²SCAN+rVV10": -0.95, "rev-vdW-DF2": -0.78, "RPBE": 0.57}, {"member": "CF₄", "r²SCAN+rVV10": -0.22, "rev-vdW-DF2": -0.13, "RPBE": 0.15}, {"member": "CHF₃", "r²SCAN+rVV10": -0.24, "rev-vdW-DF2": -0.15, "RPBE": 0.16}, {"member": "CH₃Cl", "r²SCAN+rVV10": -0.55, "rev-vdW-DF2": -0.45, "RPBE": 0.16}, {"member": "CH₃F", "r²SCAN+rVV10": -0.32, "rev-vdW-DF2": -0.2, "RPBE": 0.21}, {"member": "HCl", "r²SCAN+rVV10": -0.25, "rev-vdW-DF2": -0.21, "RPBE": 0.07}, {"member": "HF", "r²SCAN+rVV10": -0.24, "rev-vdW-DF2": -0.15, "RPBE": 0.09}, {"member": "NF₃", "note": "Its own record lists a doubt.", "r²SCAN+rVV10": -0.4, "rev-vdW-DF2": -0.28, "RPBE": 0.37}, {"member": "SF₆", "note": "Its own record lists a doubt.", "r²SCAN+rVV10": -0.28, "rev-vdW-DF2": -0.18, "RPBE": 0.18}], "agreement": {"margin": 0.03, "rev-vdW-DF2 against r²SCAN+rVV10": {"on_each_member's_sign": {"agree": 9, "disagree": 0}, "on_each_pair's_order": {"agree": 25, "disagree": 0, "too_close_to_tell": 11}, "mean_difference": 0.102, "mean_absolute_difference_as_percent_of_the_mean_size": 26.7, "mean_absolute_difference_in_changes_between_members_as_percent_of_their_mean_size": 16.0}, "RPBE against r²SCAN+rVV10": {"on_each_member's_sign": {"agree": 0, "disagree": 9}, "on_each_pair's_order": {"agree": 2, "disagree": 21, "too_close_to_tell": 13}, "mean_difference": 0.601, "mean_absolute_difference_as_percent_of_the_mean_size": 156.8, "mean_absolute_difference_in_changes_between_members_as_percent_of_their_mean_size": 163.4}}}, {"quantity": "the reaction energy, in eV"}]}